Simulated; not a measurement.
{"formula": "LiPaSe3", "space_group": "C2/c", "property": "orbital make-up of the electronic states", "method": {"name": "r²SCAN+rVV10, with Löwdin's projections of the states", "program": "our DFT code", "known_error": "In our tests on 61 crystals, our DFT code and VASP agreed within 0.05 eV on a centre and 1 point on a share nine times in ten, but another choice of orbitals often changes a share by 10 to 60% of itself, and typically moves a centre by 0.1 eV, or by 0.3 for an early metal's d and 0.7 for a metal's p."}, "notes": ["Our DFT code projects the states on free atoms' orbitals, made orthogonal by Löwdin's method, and our own script averages over energy, so counts and shares are approximate.", "A shell's centre is the mean energy of the middle 80% of its filled states, over all its element's atoms, and its marks are the means around their 10% and 90% points. Its count includes its share of the bonds, so a formally empty shell has one too.", "Energies are from the valence-band top, and states are counted down to −12 eV, or −17 for Pa 6d and Se 4p. A shell may have gaps between its marks, so its centre is a mean and needn't be a level. Weight in a distant band can pull a mark far out, and the centre too.", "In reality the 5f states of Pa are much changed by spin–orbit coupling and by correlation, which are left out, so their figures are only a rough guide.", "The shares of the highest filled and the lowest empty state are means over any states that are degenerate with them. Those within 0.3 eV can differ, since a flatter band nearby can outweigh that state.", "The rest of the states lies in shells that aren't named, such as most elements' outer s, or in no orbital, as between the atoms. Most metals' empty p shells aren't projected on, so their neighbours' counts and shares take in part of that weight.", "The d shell of Pa is wide enough to take in part of the neighbours' states, so its weight in the filled states can be too high.", "These states are calculated without spin–orbit coupling, which would split Se 4p.", "The remaining notes are on the crystal's structure and ground state.", "Few compounds of Pa have been made, so a missing competing phase is likelier than usual.", "The gap in r²SCAN+rVV10 is typically 20 to 30% too narrow, by our tests.", "With spin–orbit coupling a gap in r²SCAN+rVV10 is usually too narrow, so it needn't be nearer the real one than the gap without."], "structure": {"cell": {"a": 12.613, "b": 12.231, "c": 7.159, "beta": 99.63}, "sites": [["Li", "4e", 0, 0.0909, 0.25], ["Li", "4e", 0, 0.7457, 0.25], ["Pa", "8f", 0.2443, 0.4183, 0.0048], ["Se", "8f", 0.1215, 0.2453, 0.0964], ["Se", "8f", 0.1278, 0.0726, 0.6373], ["Se", "8f", 0.1278, 0.424, 0.6467]], "relaxed_in": "r²SCAN+rVV10", "starting_structure": "a calculated one from the Open Quantum Materials Database"}, "values": {"filled_shells": {"Pa 6d": {"electrons_per_atom": 2.8, "centre_eV": null, "lower_mark_eV": null, "upper_mark_eV": -1.0}, "Pa 5f": {"electrons_per_atom": 1.7, "centre_eV": -0.89, "lower_mark_eV": -2.7, "upper_mark_eV": -0.3}, "Se 4p": {"electrons_per_atom": 4.4, "centre_eV": -1.53, "lower_mark_eV": -2.9, "upper_mark_eV": -0.4}}, "shares_within_0.3_eV_of_the_valence_band_top_percent": {"Se 4p": 80, "Pa 5f": 14, "Pa 6d": 4, "the rest": 2}, "shares_within_0.3_eV_of_the_conduction_band_bottom_percent": {"Pa 5f": 93, "Pa 6d": 3, "Se 4p": 2, "the rest": 1}, "shares_of_the_highest_filled_state_percent": {"Se 4p": 79, "Pa 5f": 17, "Pa 6d": 1, "the rest": 2}, "shares_of_the_lowest_empty_state_percent": {"Pa 5f": 99}}, "ground_state": {"method": "r²SCAN+rVV10", "program": "our DFT code", "energy_above_hull_meV_per_atom": 33, "magnetic_order": "none"}, "notes_on_the_results": {"notes": ["Part of Pa 6d lies far down, among the s bands, which pull its lower mark down to −11.7 eV, and can pull its centre too, which comes out at −3.44 eV, so neither is given as a value."]}, "run_times": {"this_property": ["Our DFT code, r²SCAN+rVV10 single point with density of states (20 atoms, 36 k-points, 392-point k-mesh for the density of states): 1.9 min on 16 vCPUs (Intel Xeon)."]}}